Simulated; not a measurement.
{"formula": "Er2SiBr2", "space_group": "P-3m1", "property": "effective masses", "method": {"name": "r²SCAN+rVV10 without spin–orbit coupling or phonons, as the bare bands' conductivity masses, averaged over each edge's carriers at 300 K", "program": "Our DFT code and BoltzTraP2 26.3.1", "known_error": "Our tests don't cover masses that fail their checks, or that are from a gap under 0.1 eV."}, "notes": ["Carrier masses, by BoltzTraP2 on our DFT code's bands in r²SCAN+rVV10 without spin–orbit coupling, whose gap is 0.05 eV. They are averaged over the carriers in all of a band edge's valleys at 300 K, with one relaxation time. The figures in these notes are only a guide, and aren't given as values.", "The remaining notes are on the crystal's structure and ground state.", "Er is calculated as trivalent, with its 4f electrons held in the core, so their moment and levels are left out. Its PAW file is pslibrary's, regenerated with an added f projector that was set by agreement with VASP."], "caution": "Some of these results are doubtful; see the notes after them.", "structure": {"cell": {"a": 4.044, "c": 9.76}, "sites": [["Er", "2d", "1/3", "2/3", 0.1605], ["Si", "1a", 0, 0, 0], ["Br", "2d", "1/3", "2/3", 0.661]], "relaxed_in": "r²SCAN+rVV10", "starting_structure": "a calculated one, made by putting other elements into a structure from the Materials Project or the Crystallography Open Database and relaxing it with the learned potential PET-OMat"}, "values": {"electron_mass_mₑ": null, "hole_mass_mₑ": null}, "ground_state": {"method": "r²SCAN+rVV10", "program": "our DFT code", "energy_above_hull_meV_per_atom": 0, "magnetic_order_without_4f_moments": "none"}, "notes_on_the_results": {"notes": ["Electrons, whose edge lies at M: 0.18 mₑ in the ab plane and 1.19 along c, with a harmonic mean of 0.25. Their density-of-states mass, with all bands and valleys, is 0.97 mₑ. At the edge's own wavevector, the next band lies 2.87 eV higher. Among the states within 0.1 eV of the edge, that vertical distance falls to about 2.70 eV.", "Holes, whose edge lies at Γ: 0.67 mₑ in the ab plane and 18.1 along c, with a harmonic mean of 0.98. Their density-of-states mass, with all bands and valleys, is 2.28 mₑ. Two bands meet at the edge, to within 5 meV.", "With a gap under 0.1 eV the masses are unsure, since a slight error in the levels could close it, or change a light mass greatly.", "The remaining notes are on the crystal's structure and ground state.", "In r²SCAN+rVV10, a gap as narrow as this crystal's is often half the real one, or less."]}, "run_times": {"this_property": ["Our DFT code, r²SCAN+rVV10 single point with band energies (5 atoms, 400 k-points, bands at 54 k-points): 12 s on 4 vCPUs (Intel Xeon).", "Our DFT code, r²SCAN+rVV10 single point with band energies, 5 runs (5 atoms, 400 k-points): from 5 s (bands at 201 k-points) to 25 s (bands at 252 k-points) on 16 vCPUs (Intel Xeon), summing to 56 s.", "BoltzTraP2, band interpolation and Boltzmann transport (5 atoms, 3 bands, 721 irreducible k-points): 35 s on 4 vCPUs (Intel Xeon).", "Together these used 18 vCPU-minutes."]}}